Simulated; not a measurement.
{"material": "amorphous SiO₂/largely crystalline HfO₂ with an oxide layer of 75% Ce and 25% Ga", "family": "dipole layers between amorphous silica and largely crystalline hafnia", "design": {"dopant": "Ce", "codopant": "Ga", "share": 25}, "added_cations_1e14_per_cm2": {"Ce": 5.44, "Ga": 1.81}, "method": "Learned potentials made this structure. NEP89 quenched the two films, and PET-MAD relaxed them, and then, with every mass set to 25 u, melted the middle of the stack at 5000 K, held it at 3200 K for 4.5 ps, cooled it to 1400 K in 9 ps and then to 100 K, and relaxed it. r²SCAN at 500 eV (PAW, Γ point, dipole correction) then relaxed it for up to 12 steps, towards 0.12 eV/Å. Atoms tagged 0 stayed where the potentials put them, and those tagged 2 moved as one body. The undoped stacks' and crystalline oxides' values were calculated beforehand in the DFT code, with the same PAW files. A threshold shift is the vacuum step of a blank, which is the same stack with a layer of HfO₂, less this stack's.", "check_against_measurements": "This method missed its check: for six elements, differences between mean shifts were 0.32 V off, where 0.25 was allowed and predicting no change gives 0.44. That supports a large change's direction, and not its size. The other quantities are unchecked. No measured shift was compared for Ce. No measured shift was compared for Ga.", "limits": "There is no silicon channel, gate metal or fixed charge, and the layer was put at the interface by hand. The potentials have no explicit long-range electrostatics. PET-MAD's energies favour large dipoles more than r²SCAN's do, so it probably exaggerates differences between layers. The slab's free faces can set its gap. The melt's height is fixed by an assumed volume for each oxide, which the added thickness mostly repeats.", "note": "This is one small glass. Its step scatters from glass to glass by 0.6 to 1.2 V, depending on the layer, so only the mean of many is a prediction. A state's shares are as the DFT code divides it among the atoms, and another division would give other shares.", "zero_of_the_shifts": "The blank only adds HfO₂ to HfO₂, which should shift nothing, yet its vacuum step lies 0.26 ± 0.05 V from that of the stack with no layer, for an unknown cause. So the zero of these shifts is unsure by about that much, and those from the blank were mostly more negative than the measured ones.", "threshold_shift_of_all_cells_V": {"mean": -0.463, "standard_error": 0.065, "cells": 123, "mean_from_the_stack_with_no_layer": -0.201}, "r2SCAN": {"vacuum_step_hafnia_less_silica_eV": -1.528, "slab_gap_eV": 1.089, "highest_filled_state_shares": {"O": 0.94, "Si": 0.04, "Hf": 0.0, "Ce": 0.01, "Ga": 0.0}, "lowest_empty_state_shares": {"O": 0.04, "Si": 0.0, "Hf": 0.0, "Ce": 0.96, "Ga": 0.0}, "threshold_shift_V": 0.794, "largest_force_left_eV_per_angstrom": 0.099, "dopants": {"Ce": {"effective_coordination_number": 4.98, "oxygen_bond_angstrom": 2.234, "share_of_its_oxygens_on_Si": 0.44, "share_of_its_oxygens_on_Hf": 0.44}, "Ga": {"effective_coordination_number": 3.88, "oxygen_bond_angstrom": 1.846, "share_of_its_oxygens_on_Si": 0.5, "share_of_its_oxygens_on_Hf": 0.12}}, "Si_O_Si_bridges": 39, "oxygens_on_one_Si": 18, "O_O_bonds": 0}, "structure_from_the_learned_potentials": {"cell_angstrom": [10.5, 10.5, 29.0], "elements": "O O Si O O O O O O O Si O O O Si Si O O Si Si O O Si Si O O Si O Si Si O Si Si Si Si Si O Si Si O Si O Si O O O O O Si O O O O O O Si O O O O O O O Si O O Si O O O O O O Hf Hf Hf O O O Hf O O O O O Hf O O O Hf Hf Hf O O O Hf O O O O O Hf O O O O O O O Hf O O O O Hf O Hf O O Hf Hf O O O Hf O O O O O Hf O Hf Hf Hf Hf O Hf O O O Hf O Hf O O O Ce O Ga Ce O O O O O O O Ce O Ce Ce O Ce O Ga O", "tags": "10100010110100101111011010000011100011111111101011110000100000100001011122112221211122111112122221211212212122121111121221112222222111121112222111111111111111111111111", "positions_angstrom": [[8.22, 8.741, 9.861], [10.096, 2.97, 5.93], [1.632, 10.108, 11.143], [10.276, 7.886, 8.053], [8.275, 9.634, 7.41], [0.673, 5.413, 7.172], [8.446, 4.981, 10.188], [6.567, 9.819, 5.265], [1.143, 6.278, 9.583], [4.668, 9.9, 14.193], [7.968, 6.648, 6.279], [5.017, 3.775, 16.287], [10.433, 0.871, 7.475], [6.603, 4.826, 8.271], [7.107, 7.997, 10.837], [10.237, 1.318, 5.92], [3.568, 7.645, 12.056], [3.458, 10.484, 16.394], [5.221, 4.339, 14.794], [1.58, 5.052, 10.561], [8.426, 7.992, 5.423], [3.755, 2.116, 11.081], [1.31, 1.602, 13.485], [3.906, 7.888, 7.829], [1.087, 0.992, 11.927], [9.047, 0.356, 5.296], [1.273, 0.52, 8.306], [5.052, 3.951, 6.45], [8.095, 9.594, 5.797], [8.754, 8.41, 8.362], [6.082, 4.259, 10.904], [4.182, 8.6, 10.965], [3.206, 2.656, 9.646], [2.573, 0.771, 5.766], [4.541, 2.48, 6.9], [5.128, 10.182, 5.93], [3.308, 10.043, 11.17], [3.18, 9.885, 14.915], [8.806, 8.185, 13.284], [7.946, 7.456, 12.097], [6.866, 5.181, 9.845], [5.798, 8.964, 11.203], [2.307, 4.338, 14.573], [2.785, 4.213, 9.843], [1.842, 5.67, 11.989], [2.347, 10.496, 7.202], [8.282, 3.061, 13.235], [4.578, 6.407, 7.68], [9.46, 3.742, 9.926], [0.338, 4.007, 10.695], [6.441, 6.724, 10.115], [6.92, 0.917, 14.561], [7.896, 7.128, 7.848], [5.435, 1.147, 6.612], [3.135, 2.264, 6.104], [9.962, 4.317, 6.892], [8.957, 9.724, 12.758], [4.354, 2.448, 8.507], [2.32, 7.533, 7.59], [6.473, 6.124, 5.922], [8.878, 5.3, 6.169], [1.109, 0.936, 5.085], [4.04, 8.353, 9.368], [0.96, 6.769, 8.066], [9.624, 3.639, 8.339], [4.681, 8.892, 6.816], [5.628, 5.337, 7.073], [1.908, 1.851, 9.031], [3.78, 10.468, 5.006], [8.904, 2.312, 10.418], [2.394, 8.509, 14.687], [1.052, 10.066, 9.606], [5.784, 5.674, 21.983], [7.039, 2.172, 23.564], [8.535, 3.898, 18.639], [8.6, 0.401, 18.578], [8.507, 5.676, 22.17], [5.785, 2.172, 21.982], [5.747, 0.423, 23.939], [1.731, 7.357, 13.075], [5.745, 7.429, 23.939], [1.079, 8.831, 11.895], [4.386, 2.013, 18.342], [1.331, 5.647, 14.474], [0.492, 3.924, 23.931], [9.623, 7.424, 22.457], [9.904, 0.39, 20.337], [9.863, 3.947, 20.328], [4.649, 3.936, 20.243], [5.896, 2.193, 19.796], [3.465, 0.169, 18.419], [7.041, 9.171, 23.564], [7.71, 8.256, 14.502], [3.259, 2.175, 22.179], [5.787, 9.169, 21.981], [9.622, 3.924, 22.456], [0.493, 0.424, 23.932], [9.143, 4.031, 16.477], [8.509, 9.173, 22.171], [4.643, 5.852, 18.323], [9.866, 2.137, 18.384], [4.371, 7.427, 22.469], [7.137, 3.859, 20.14], [8.188, 7.422, 23.987], [2.934, 3.924, 23.991], [2.142, 9.021, 18.343], [5.746, 3.926, 23.94], [9.898, 7.412, 20.278], [8.186, 3.924, 23.983], [1.784, 9.173, 23.564], [2.017, 3.894, 16.125], [0.492, 7.424, 23.932], [1.935, 7.351, 20.219], [7.355, 9.151, 18.213], [5.996, 5.625, 19.866], [5.45, 3.16, 13.657], [0.636, 2.199, 19.901], [0.535, 5.668, 21.975], [7.308, 2.267, 18.177], [1.785, 5.672, 23.563], [7.04, 5.674, 23.564], [7.145, 7.429, 20.107], [4.604, 0.348, 20.295], [5.848, 7.827, 16.227], [9.622, 0.425, 22.458], [3.257, 9.177, 22.178], [2.933, 0.425, 23.994], [3.257, 5.676, 22.177], [0.532, 2.172, 21.977], [8.188, 0.423, 23.986], [4.373, 0.425, 22.47], [1.86, 0.65, 19.579], [8.552, 7.43, 18.625], [0.735, 9.158, 19.823], [6.047, 9.172, 19.889], [4.373, 3.926, 22.467], [8.437, 0.415, 16.537], [3.346, 7.43, 18.757], [8.764, 6.928, 16.526], [0.534, 9.169, 21.977], [8.505, 2.173, 22.17], [1.786, 2.174, 23.563], [2.931, 7.424, 23.992], [0.849, 5.642, 19.849], [6.536, 5.289, 14.701], [7.406, 5.622, 18.365], [7.126, 0.456, 20.004], [0.082, 5.729, 16.278], [4.697, 9.059, 18.384], [7.17, 6.755, 15.543], [8.405, 2.226, 15.432], [10.155, 7.432, 13.701], [3.781, 4.975, 14.346], [1.958, 3.096, 13.565], [6.598, 1.481, 11.784], [9.943, 5.656, 18.425], [1.99, 6.014, 17.999], [10.334, 1.564, 14.124], [4.779, 1.061, 12.62], [9.846, 9.157, 18.405], [8.888, 1.173, 12.176], [6.435, 9.712, 15.836], [4.625, 7.417, 20.372], [3.513, 4.035, 17.86], [1.825, 3.808, 19.515], [6.731, 3.377, 12.304], [2.493, 0.642, 14.05]]}, "structure_after_r2SCAN": {"cell_angstrom": [10.5, 10.5, 29.0], "elements": "O O Si O O O O O O O Si O O O Si Si O O Si Si O O Si Si O O Si O Si Si O Si Si Si Si Si O Si Si O Si O Si O O O O O Si O O O O O O Si O O O O O O O Si O O Si O O O O O O Hf Hf Hf O O O Hf O O O O O Hf O O O Hf Hf Hf O O O Hf O O O O O Hf O O O O O O O Hf O O O O Hf O Hf O O Hf Hf O O O Hf O O O O O Hf O Hf Hf Hf Hf O Hf O O O Hf O Hf O O O Ce O Ga Ce O O O O O O O Ce O Ce Ce O Ce O Ga O", "tags": "10100010110100101111011010000011100011111111101011110000100000100001011122112221211122111112122221211212212122121111121221112222222111121112222111111111111111111111111", "positions_angstrom": [[8.173, 8.749, 9.852], [10.096, 2.97, 5.93], [1.597, 10.003, 11.083], [10.276, 7.886, 8.053], [8.275, 9.634, 7.41], [0.673, 5.413, 7.172], [8.425, 4.993, 10.193], [6.567, 9.819, 5.265], [1.148, 6.254, 9.583], [4.554, 9.71, 14.08], [7.968, 6.648, 6.279], [4.903, 3.431, 16.138], [10.433, 0.871, 7.475], [6.603, 4.826, 8.271], [7.056, 7.97, 10.799], [10.237, 1.318, 5.92], [3.529, 7.56, 12.024], [3.371, 10.254, 16.305], [5.125, 4.107, 14.696], [1.577, 5.0, 10.528], [8.426, 7.992, 5.423], [3.747, 2.037, 11.063], [1.238, 1.467, 13.393], [3.906, 7.888, 7.829], [1.024, 0.877, 11.841], [9.047, 0.356, 5.296], [1.273, 0.52, 8.306], [5.052, 3.951, 6.45], [8.095, 9.594, 5.797], [8.754, 8.41, 8.362], [6.059, 4.236, 10.888], [4.146, 8.531, 10.956], [3.209, 2.619, 9.644], [2.573, 0.771, 5.766], [4.541, 2.48, 6.9], [5.128, 10.182, 5.93], [3.263, 9.969, 11.164], [3.08, 9.728, 14.809], [8.756, 8.072, 13.218], [7.889, 7.369, 12.028], [6.842, 5.173, 9.84], [5.757, 8.933, 11.222], [2.205, 4.179, 14.428], [2.785, 4.172, 9.825], [1.87, 5.549, 11.978], [2.347, 10.496, 7.202], [8.204, 2.878, 13.191], [4.578, 6.407, 7.68], [9.435, 3.759, 9.912], [0.316, 3.985, 10.683], [6.382, 6.714, 10.067], [6.737, 0.717, 14.427], [7.896, 7.128, 7.848], [5.435, 1.147, 6.612], [3.135, 2.264, 6.104], [9.962, 4.317, 6.892], [8.876, 9.628, 12.75], [4.354, 2.448, 8.507], [2.32, 7.533, 7.59], [6.473, 6.124, 5.922], [8.878, 5.3, 6.169], [1.109, 0.936, 5.085], [4.043, 8.352, 9.359], [0.96, 6.769, 8.066], [9.624, 3.639, 8.339], [4.681, 8.892, 6.816], [5.628, 5.337, 7.073], [1.897, 1.828, 9.055], [3.78, 10.468, 5.006], [8.854, 2.327, 10.374], [2.284, 8.364, 14.605], [1.033, 10.008, 9.551], [5.637, 5.279, 21.84], [6.892, 1.777, 23.421], [8.389, 3.527, 18.514], [8.461, 0.028, 18.437], [8.36, 5.281, 22.026], [5.638, 1.777, 21.839], [5.6, 0.028, 23.796], [1.652, 7.251, 12.996], [5.598, 7.034, 23.795], [1.026, 8.721, 11.802], [4.257, 1.652, 18.219], [1.232, 5.493, 14.407], [0.345, 3.529, 23.787], [9.476, 7.029, 22.314], [9.754, 0.009, 20.184], [9.722, 3.557, 20.188], [4.501, 3.561, 20.084], [5.766, 1.819, 19.661], [3.327, -0.198, 18.331], [6.894, 8.776, 23.421], [7.674, 8.055, 14.45], [3.112, 1.78, 22.035], [5.64, 8.774, 21.838], [9.474, 3.529, 22.313], [0.346, 0.028, 23.788], [9.024, 3.684, 16.381], [8.362, 8.778, 22.027], [4.477, 5.467, 18.181], [9.731, 1.76, 18.23], [4.224, 7.032, 22.325], [6.995, 3.483, 20.007], [8.041, 7.027, 23.844], [2.786, 3.529, 23.847], [2.007, 8.657, 18.21], [5.598, 3.531, 23.796], [9.764, 7.028, 20.133], [8.039, 3.529, 23.84], [1.637, 8.778, 23.421], [1.862, 3.634, 15.945], [0.344, 7.029, 23.788], [1.804, 6.97, 20.082], [7.218, 8.785, 18.086], [5.846, 5.251, 19.725], [5.344, 2.99, 13.51], [0.484, 1.824, 19.761], [0.388, 5.273, 21.831], [7.173, 1.892, 18.032], [1.638, 5.277, 23.42], [6.893, 5.279, 23.421], [7.005, 7.05, 19.969], [4.463, -0.04, 20.154], [5.721, 7.528, 16.046], [9.475, 0.03, 22.315], [3.11, 8.782, 22.035], [2.786, 0.03, 23.85], [3.11, 5.281, 22.034], [0.385, 1.777, 21.833], [8.041, 0.028, 23.842], [4.226, 0.03, 22.326], [1.709, 0.276, 19.458], [8.408, 7.061, 18.496], [0.59, 8.786, 19.681], [5.908, 8.792, 19.747], [4.226, 3.531, 22.324], [8.28, 0.06, 16.382], [3.207, 7.062, 18.617], [8.674, 6.581, 16.413], [0.387, 8.774, 21.833], [8.358, 1.778, 22.027], [1.639, 1.778, 23.419], [2.784, 7.029, 23.848], [0.709, 5.269, 19.73], [6.446, 5.039, 14.604], [7.259, 5.248, 18.229], [6.986, 0.086, 19.863], [0.018, 5.343, 16.232], [4.551, 8.684, 18.246], [7.103, 6.511, 15.413], [8.287, 1.91, 15.316], [10.109, 7.313, 13.568], [3.694, 4.797, 14.302], [1.876, 2.964, 13.394], [6.596, 1.384, 11.656], [9.787, 5.275, 18.321], [1.814, 5.665, 17.843], [10.264, 1.416, 14.024], [4.801, 0.901, 12.546], [9.713, 8.778, 18.261], [8.864, 1.049, 12.007], [6.288, 9.443, 15.701], [4.486, 7.029, 20.224], [3.38, 3.648, 17.719], [1.671, 3.432, 19.325], [6.692, 3.259, 12.224], [2.405, 0.514, 13.993]]}, "run_times": ["melt and quench of 2 cells with the learned potential PET-MAD, 64 runs (167 atoms): 2,063 to 5,001 s each on 4 vCPUs (AMD EPYC, Intel Xeon).", "r²SCAN relaxation, 128 runs (167 atoms): 434 to 13,799 s each on 16 vCPUs (AMD EPYC, Intel Xeon).", "HSE06 single point, 4 runs (167 atoms): 563 to 1,136 s each on 16 vCPUs (AMD EPYC, Intel Xeon)."]}